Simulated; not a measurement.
{"fragment": "CH3C(CH2)CH3", "formula": "C4H8", "face": "η₂-CuAl(001)", "about": "Part of a network of reactions for the thermal atomic layer deposition of CuAl on itself. The slab was cut from the crystal at rev-vdW-DF2's lattice (a = 12.064, b = 4.085, c = 6.914 Å), and is 11.3 Å thick, with its lowest 70% of atoms held and Al and Cu outermost. That cell is monoclinic, with β = 124.9°. In rev-vdW-DF2 it had the lowest surface energy of 43 endings of 6 low-index faces that aren't polar, each in its smallest cell, at chemical potentials midway between those of the film's equilibria with its two neighbouring solids. In rev-vdW-DF2's tests of this slab with Cl, CO and an adatom, a finer k-mesh than the energies' moved an energy of adsorption by up to 0.02 eV (1.6%), a wider cell (where the site was the same) by 0.01 eV (1.1%), and more held layers by 0.05 eV (3.6%), where the percentages are of those energies' mean size. The film is taken to be this form of the crystal, though it may grow in another, or be amorphous.", "method": "Plane-wave PAW DFT. rev-vdW-DF2 made the structures and vibrations, from starts that learned potentials proposed, and r²SCAN+rVV10, optB88-vdW and RPBE are single points on those structures. optB88-vdW is close kin to rev-vdW-DF2, so their agreement shows little, and RPBE has no dispersion, so it binds large fragments too weakly. A star marks what is adsorbed. Each fragment is alone in its cell on a clean face, where a film that grows is crowded and rough. Energies are electronic, with no zero-point energy unless they say so. The slab is Al60Cu55, with its lowest 80 atoms held, in a cell of 1.23 nm² by 30 Å, with a dipole correction. Its k-mesh is 2×2 shifted for structures and 3×3 shifted for energies, which are extrapolated from a Gaussian smearing of 0.2 eV. Each energy had a search for lower electronic states. rev-vdW-DF2's also tested for a magnet, and the other methods have spin only where it found one. Free molecules and solids were relaxed in rev-vdW-DF2 too, in cells and meshes of their own, and each method has one cutoff for them and the slab. Atoms count as bonded within 1.22 times the sum of their covalent radii plus 0.1 Å, and hollows of different stacking aren't told apart. Wavenumbers are with the slab held still, so by the reduced mass the stretch of a bond to one of its atoms is too low, by up to about half where that atom is much the lighter.", "search": "The learned potential PET-MAD relaxed 112 starts, which were made by docking it at random sites. It then tried 64 changes to the lowest. Another learned potential relaxed 144 more starts. DFT relaxed 4 of the proposed structures.", "known_errors": ["Against 9 binding energies of H, O and small molecules on Ru, Rh and Ir, derived from measurements, the mean absolute error was 0.33 eV (29% of the mean size) in rev-vdW-DF2, 0.49 (43%) in r²SCAN+rVV10, 0.33 (29%) in optB88-vdW and 0.29 (25%) in RPBE. In rev-vdW-DF2, all of them were too strong. RPBE's error is mostly that of NH₃ and two alkanes, which it binds too weakly or not at all. In rev-vdW-DF2, 7 differences between them of over 0.2 eV (0.61 on average) were 25% off, and 100% had the right sign. So rev-vdW-DF2 missed our pass mark (0.2 eV and 25%, with differences under 50% off and 85% right in sign). Trends between faces are barely tested. No measured case had a halogen, a precursor or a large ligand, or was on Mo or a compound.", "A random 75 early fragments were searched again, about three times as hard and from another seed. In rev-vdW-DF2 that found a state over 0.1 eV lower (3% of a mean formation energy) in 6 of them, by at most 0.8 eV. The larger ones among them had had about 50 to 65 starts on PET-MAD, where later ones have 112."], "adsorption_energy_eV": {"reaction": "CH3C(CH2)CH3(g) → CH3C(CH2)CH3*", "rev-vdW-DF2": -1.13, "r²SCAN+rVV10": -1.1, "optB88-vdW": -1.26, "RPBE": -0.22, "range": "1.04 eV, 112% of their mean size (0.16 eV without RPBE)", "signs": "agree"}, "formation_energy_eV": {"reaction": "4 CH4(g) → CH3C(CH2)CH3* + 4 H2(g)", "rev-vdW-DF2": 2.16, "r²SCAN+rVV10": 2.6, "optB88-vdW": 2.01, "RPBE": 3.46, "range": "1.45 eV, 57% of their mean size (0.59 eV without RPBE)", "signs": "agree"}, "desorption": {"about": "Whole, by detailed balance with an ideal gas, assuming that every collision sticks with no barrier, on 15 sites a nm². It may react sooner. The adsorbate's atoms vibrate harmonically on a rigid slab, with imaginary modes and those under 50 cm⁻¹ raised to that, which understates the entropy of what is loosely bound.", "°C": [200, 300, 400], "rev-vdW-DF2_zero_point_change_on_adsorbing_eV": -0.01, "free_energy_of_adsorption_at_10_Pa_eV": {"rev-vdW-DF2": [0.18, 0.45, 0.73], "r²SCAN+rVV10": [0.21, 0.49, 0.76], "optB88-vdW": [0.06, 0.33, 0.6]}, "log10_rate_constant_per_s": {"rev-vdW-DF2": [6.0, 8.0, 9.4], "r²SCAN+rVV10": [6.3, 8.3, 9.6], "optB88-vdW": [4.6, 6.9, 8.4], "range": [1.7, 1.4, 1.2]}, "unbound_at_this_structure_or_too_weakly_bound_for_a_rate_in": ["RPBE"]}, "in_rev-vdW-DF2": {"bonded": "C to 1 Al (×2)", "bonds_to_the_slab_Å": {"C1–Al(s)": [2.02], "C4–Al(s)": [2.06]}, "own_bonds_Å": {"C1–C4": 1.54, "C4–C5": 1.53, "C4–C9": 1.54}, "bader_charge_e": -1.33, "bader_charges_e": {"C1": -0.64, "C4": -0.52, "C5": 0.01, "C9": 0.01}, "work_function_eV": {"clean": 4.09, "with_it": 4.25}, "largest_move_of_a_slab_atom_Å": 0.58, "wavenumbers_cm-1": "70 98 155 206 215 263 278 325 380 430 556 602 788 904 927 973 1001 1025 1100 1144 1178 1328 1349 1367 1409 1425 1430 1438 2855 2863 2876 2895 2912 2935 2959 2961", "poses_and_their_eV_above_it_on_the_structures_mesh": [["C to 1 Al (×2)", 0.0], ["C to 1 Al", 0.49], ["C to 1 Al", 0.5]], "structure_Å": "C1 0.00 0.00 2.06; H2 -0.51 0.98 2.16; H3 -0.36 -0.62 2.91; C4 1.53 0.19 2.15; C5 2.18 -1.06 2.73; H6 1.84 -1.23 3.77; H7 3.28 -1.00 2.75; H8 1.90 -1.98 2.17; C9 1.86 1.38 3.07; H10 2.95 1.53 3.17; H11 1.43 2.32 2.69; H12 1.45 1.21 4.08; Al(s) -0.75 -0.75 0.34; Al(s) 2.30 0.64 0.29"}, "run_times": ["a search for a fragment's poses with the learned potential PET-MAD (127 atoms): 774 s on 16 vCPUs (AMD EPYC).", "relaxations with a learned potential, and not DFT (127 atoms): 22 s on one shared H100.", "rev-vdW-DF2 relaxation of a slab, 5 runs (115 to 127 atoms): 109 to 657 s each on 16 vCPUs (AMD EPYC, Intel Xeon).", "rev-vdW-DF2 single point on a slab, with a search for lower electronic states, 3 runs (115 to 127 atoms): 36 to 521 s each on 16 vCPUs (AMD EPYC).", "r²SCAN+rVV10 single point on a slab, with a search for lower electronic states, 2 runs (115 to 127 atoms): 208 to 228 s each on 16 vCPUs (AMD EPYC).", "optB88-vdW single point on a slab, with a search for lower electronic states, 2 runs (115 to 127 atoms): 135 to 387 s each on 16 vCPUs (Intel Xeon).", "RPBE single point on a slab, with a search for lower electronic states, 2 runs (115 to 127 atoms): 85 to 101 s each on 16 vCPUs (AMD EPYC).", "rev-vdW-DF2 force constants of an adsorbate by finite differences in the DFT code, 2 runs (127 atoms): 723 to 1,588 s each on 16 vCPUs (AMD EPYC)."]}